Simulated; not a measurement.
{"material": "amorphous Al₅₅B₂₆Si₁₉ oxynitride with 5% N", "nominal_atomic_percent": {"Al": 21.52, "B": 10.17, "N": 3.04, "O": 57.83, "Si": 7.43}, "how_its_cells_were_made": "The learned potential PET-MAD-S 1.6 cooled 6 melts of about 98 atoms (starting temperature 3200 to 4200 K) at 87 to 110 K/ps, with its pressure corrected to DFT's, to 45% of their starting temperature, and then to 300 K in a few ps. VASP, in r²SCAN+rVV10 without spin, then relaxed each glass's atoms and volume at 0 K. Springs kept the hot anions from pairing. So fast a quench leaves more disorder than a real glass has, and the composition may really crystallise or unmix.", "cell": "Number 3 of 6. One cell's values scatter about the glass's.", "atoms_in_the_cell": {"Al": 21, "B": 10, "N": 3, "O": 56, "Si": 7}, "structure": {"method": "A learned potential's quench, last relaxed in r²SCAN+rVV10 by our DFT code.", "cubic_cell_side_angstrom": 10.314, "positions_angstrom": {"Al": [[7.26, 8.48, 1.79], [9.03, 6.52, 1.7], [7.45, 9.91, 7.98], [5.63, 5.56, 8.4], [4.57, 1.12, 4.9], [0.59, 1.37, 0.94], [2.94, 8.35, 5.44], [6.74, 6.32, 5.23], [3.15, 0.82, 9.82], [5.18, 8.01, 7.39], [2.76, 6.58, 8.37], [7.66, 2.92, 8.17], [3.48, 3.94, 4.84], [3.21, 5.22, 0.3], [7.17, 2.86, 1.28], [4.85, 0.01, 1.49], [4.52, 7.85, 0.2], [8.05, 1.18, 5.57], [1.77, 8.74, 0.43], [0.04, 5.05, 7.41], [0.52, 7.64, 6.44]], "B": [[6.22, 1.2, 9.73], [4.84, 0.57, 7.7], [9.1, 2.68, 3.53], [4.18, 6.44, 4.08], [8.22, 8.51, 5.88], [9.32, 8.55, 9.97], [1.52, 2.82, 6.69], [6.44, 0.15, 3.62], [9.17, 4.76, 4.92], [5.21, 3.1, 6.82]], "N": [[4.8, 1.73, 6.7], [5.72, 9.72, 7.42], [7.52, 9.84, 2.99]], "O": [[4.67, 6.29, 1.24], [1.61, 4.83, 9.91], [5.96, 6.45, 6.82], [5.18, 7.39, 9.0], [3.31, 0.14, 8.03], [0.3, 8.29, 9.83], [1.65, 8.36, 2.17], [4.99, 1.04, 9.2], [8.77, 8.14, 0.94], [6.03, 3.68, 7.86], [7.24, 8.02, 5.11], [9.26, 5.32, 0.55], [8.45, 2.75, 2.39], [9.65, 0.41, 1.62], [4.12, 7.75, 4.33], [9.66, 3.64, 4.26], [10.05, 6.68, 3.04], [9.17, 1.33, 4.14], [9.14, 7.75, 6.48], [0.94, 3.55, 7.77], [10.05, 5.35, 5.77], [6.91, 5.72, 9.6], [5.08, 0.06, 3.28], [7.73, 3.33, 9.99], [1.41, 7.64, 4.82], [8.41, 9.03, 9.09], [3.8, 1.42, 1.28], [2.09, 3.51, 5.74], [5.79, 8.85, 1.06], [8.25, 9.9, 6.31], [4.89, 3.99, 5.83], [3.75, 2.46, 3.77], [7.24, 6.68, 2.13], [7.29, 1.2, 8.85], [10.04, 9.22, 3.8], [1.35, 1.47, 6.73], [1.51, 2.14, 2.24], [6.21, 4.17, 1.87], [1.37, 9.15, 6.77], [8.87, 4.6, 8.26], [0.12, 2.58, 10.1], [2.76, 7.2, 10.09], [3.21, 10.19, 5.42], [3.64, 9.43, 0.39], [1.55, 0.2, 0.05], [3.23, 5.5, 4.14], [6.35, 1.3, 0.79], [7.88, 5.13, 4.76], [6.51, 1.07, 4.66], [1.13, 6.44, 7.62], [8.32, 2.38, 6.69], [5.53, 5.98, 3.79], [3.9, 5.24, 8.86], [2.69, 2.45, 9.35], [3.34, 4.02, 1.59], [3.47, 7.59, 6.99]], "Si": [[0.68, 7.94, 3.36], [5.9, 5.69, 2.16], [1.36, 3.32, 9.42], [3.06, 2.56, 2.19], [2.25, 0.16, 6.79], [8.24, 4.89, 9.75], [9.14, 0.02, 3.05]]}}, "density": {"method": "The volume that VASP's r²SCAN+rVV10 gave after the learned potential's quench.", "known_error": "It was 4% from the measured density (root mean square) in 45 oxide glasses and dense films.", "g_per_cm3": 2.74}, "thermal_conductivity": {"method": "Calculated by the harmonic theory of Allen and Feldman, in r²SCAN+rVV10 without spin, by our plane-wave PAW DFT code. That relaxed the cell's atoms again at its volume, to 0.003 eV/Å, and found its force constants by perturbation theory, at 500 eV and Γ. They were interpolated to 4×4×4 wavevectors, with the long-ranged forces of the Born charges. A mode's diffusivity sums its couplings to the others by the heat flux, and we gave that sum's delta function a Gaussian's standard deviation of 1.7 meV, which is four spacings of the lower half of the modes. The modes have Bose–Einstein statistics, and the structure is frozen at every temperature. Anharmonicity, the long free paths of sound waves, any electrons' heat and a film's interfaces are left out.", "known_error": "It usually reads low, and it failed its check on films. For about 55 bulk oxide glasses at room temperature, it gave a median 0.8 of the measured value, and 0.65 to 1.1 for eight in ten. About a quarter of those were measured as diffusivities, which we multiplied by our own heat capacities. For 19 oxide and nitride films the median was 0.8 too, but that range was 0.5 to 1.6, and it predicted the changes between one laboratory's films no better than assuming none. In–Zn and In–Ga–Zn oxides read 0.45 to 0.75, and no oxide of Hf or Zr could be checked. Other temperatures are nearly unchecked, and the cold values can be much lower still, as Si₃N₄'s was at 100 K.", "at_300_k_w_per_m_k": 1.04, "along_x_y_and_z_at_300_k_w_per_m_k": [0.928, 1.18, 1.02], "by_temperature_w_per_m_k": {"100 K": 0.452, "150 K": 0.67, "200 K": 0.833, "250 K": 0.954, "300 K": 1.04, "400 K": 1.16, "500 K": 1.23, "600 K": 1.28}}, "dielectric_response": {"method": "Perturbation theory in r²SCAN+rVV10 by our DFT code, on a shifted 2×2×2 mesh, with the ions' part from the harmonic modes at Γ. One soft mode can dominate that part in a cell.", "known_error": "These weren't themselves checked against measurements. In 356 oxide cells both constants were a median 2% above those of a method in VASP, whose static constant erred by about 25% against measured oxides. That one was 1.6 to 1.8 times too high for five of nine films with much La or Zr, and only 0.4 to 0.6 of the four highest measured constants, those of Nb₂O₅, SrTa₂O₆, LaLuO₃ and a bismuth borate.", "electronic_dielectric_constant": 2.63, "static_dielectric_constant": 6.8, "mean_born_charges_e": {"Al": 2.79, "B": 2.17, "N": -2.0, "O": -1.72, "Si": 3.15}}, "run_times": ["r²SCAN+rVV10 relaxation, perturbation theory with a field and Allen–Feldman sums in our DFT code (97 atoms): 369 s on 16 vCPUs (AMD EPYC)."]}